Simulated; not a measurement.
{"formula": "Zn2SiS4", "space_group": "I-42m", "property": "phonon spectrum", "method": {"name": "harmonic phonons by finite displacements in r²SCAN", "program": "The DFT code for the forces and phonopy 4.13 for the interpolation, with our own scripts for the force constants and sums", "known_error": "In our tests of r²SCAN on insulators without moments, the highest optical frequency at Γ, without any longitudinal shift, was typically 1.3% from the measured one (91 crystals) and the entropy at 298 K 1.2% (62), with nine in ten within about 6 and 4%, but one soft polar mode was 30% too low."}, "notes": ["The force constants are from frozen waves at 10 distinct wavevectors, on a superlattice that is at least 15 Å across.", "The LO–TO splitting is from Born charges and ε∞ found by perturbation theory with r²SCAN.", "The optical frequencies at Γ are without the shift of the longitudinal modes.", "The sums over the modes are given whether or not the crystal survives to each temperature, and leave out anharmonicity and thermal expansion.", "An instability between the calculated wavevectors could be missed, as could a weak one to a uniform strain.", "The Debye temperature is that of a Debye spectrum with the same mean frequency, and can lie far from the usual one, which rests on the sound waves.", "The dispersion's lines are in the reciprocal axes of the conventional cell, and run from Γ up to the wave that doubles the primitive cell. A point with * is interpolated, which is least sure for the lowest branches, and can make a real mode imaginary. At ζ = 0 the longitudinal modes have their shift for that direction.", "Wavevectors q are in the reciprocal axes of the conventional cell.", "The remaining notes are on the crystal's structure and ground state.", "The gap in r²SCAN is typically 20 to 30% too narrow, by our tests."], "values": {"has_imaginary_modes": false, "highest_frequency_cm-1": 557, "optical_frequencies_at_gamma_cm-1": [102, 107, 107, 146, 146, 224, 227, 252, 256, 256, 298, 329, 329, 352, 401, 479, 527, 527], "highest_longitudinal_frequency_at_gamma_cm-1": 557, "frequencies_at_zone_boundary_cm-1": {"q = (1/2, 0, 1/2)": [63, 88, 93, 98, 114, 121, 136, 142, 226, 232, 237, 242, 255, 297, 329, 341, 350, 401, 490, 538, 549], "q = (1/2, 1/2, 0)": [70, 73, 89, 100, 102, 133, 133, 140, 236, 238, 245, 245, 249, 288, 323, 342, 348, 403, 496, 539, 546], "q = (0, 0, 1)": [84, 84, 87, 108, 108, 127, 138, 138, 208, 219, 254, 254, 265, 301, 330, 330, 341, 403, 526, 540, 540]}, "dispersion_cm-1": {"(ζ, 0, 0)": {"ζ = 0": [0, 0, 0, 102, 107, 112, 146, 151, 224, 227, 252, 256, 263, 298, 329, 350, 352, 401, 479, 527, 557], "ζ = 1/4*": [46, 49, 67, 100, 101, 118, 143, 148, 225, 225, 243, 255, 258, 298, 328, 348, 353, 401, 481, 531, 555], "ζ = 1/2": [77, 85, 87, 92, 114, 121, 131, 148, 227, 232, 233, 247, 256, 297, 327, 340, 353, 401, 491, 538, 550], "ζ = 3/4*": [82, 88, 90, 107, 110, 122, 128, 146, 215, 225, 248, 255, 257, 299, 329, 331, 347, 402, 511, 542, 544], "ζ = 1": [84, 84, 87, 108, 108, 127, 138, 138, 208, 219, 254, 254, 265, 301, 330, 330, 341, 403, 526, 540, 540]}, "(ζ, ζ, 0)": {"ζ = 0": [0, 0, 0, 102, 107, 112, 146, 151, 224, 227, 252, 256, 263, 298, 329, 350, 352, 401, 479, 527, 557], "ζ = 1/8*": [29, 39, 52, 101, 106, 113, 143, 150, 225, 226, 249, 253, 262, 298, 327, 350, 352, 401, 480, 529, 556], "ζ = 1/4": [52, 70, 89, 95, 103, 118, 136, 147, 224, 233, 245, 246, 257, 296, 325, 349, 350, 402, 484, 535, 551], "ζ = 3/8*": [65, 83, 91, 94, 101, 130, 133, 142, 228, 241, 244, 244, 250, 291, 323, 344, 349, 402, 491, 542, 544], "ζ = 1/2": [70, 73, 89, 100, 102, 133, 133, 140, 236, 238, 245, 245, 249, 288, 323, 342, 348, 403, 496, 539, 546]}, "(0, 0, ζ)": {"ζ = 0": [0, 0, 0, 102, 107, 107, 146, 146, 227, 246, 256, 256, 263, 298, 329, 329, 352, 401, 526, 527, 527], "ζ = 1/4*": [31, 31, 41, 100, 107, 107, 145, 145, 224, 245, 256, 256, 261, 298, 329, 329, 350, 401, 526, 529, 529], "ζ = 1/2": [58, 58, 80, 95, 107, 107, 143, 143, 218, 238, 255, 255, 262, 299, 330, 330, 346, 402, 526, 533, 533], "ζ = 3/4*": [77, 77, 89, 108, 108, 112, 140, 140, 212, 225, 254, 254, 264, 300, 330, 330, 343, 402, 526, 538, 538], "ζ = 1": [84, 84, 87, 108, 108, 127, 138, 138, 208, 219, 254, 254, 265, 301, 330, 330, 341, 403, 526, 540, 540]}}, "density_of_states": {"bin_width_cm-1": 40, "percent_of_modes": [1, 7, 17, 13, 0, 11, 13, 5, 14, 0, 5, 0, 5, 10]}, "mean_frequency_cm-1": 254, "mean_frequency_by_element_cm-1": {"Zn": 146, "Si": 398, "S": 272}, "debye_temperature_of_the_mean_frequency_K": 487, "widest_gap_cm-1": 76, "branch_groups": [{"branches": 8, "range_cm-1": [0, 151], "kinetic_energy_percent": {"Zn": 55, "S": 38}}, {"branches": 5, "range_cm-1": [207, 265], "kinetic_energy_percent": {"S": 68, "Zn": 22}}, {"branches": 1, "range_cm-1": [288, 301], "kinetic_energy_percent": {"S": 84, "Zn": 15}}, {"branches": 3, "range_cm-1": [323, 353], "kinetic_energy_percent": {"S": 88, "Zn": 11}}, {"branches": 1, "range_cm-1": [401, 403], "kinetic_energy_percent": {"S": 98}}, {"branches": 3, "range_cm-1": [479, 557], "kinetic_energy_percent": {"Si": 63, "S": 37}}], "zero_point_energy_meV_per_atom": 47.2, "vibrational_free_energy_meV_per_atom": {"50 K": 47, "100 K": 44, "200 K": 30, "298 K": 7, "600 K": -104, "1000 K": -308}, "vibrational_entropy_J_per_K_mol_atoms": {"50 K": 2.5, "100 K": 8.1, "200 K": 18.6, "298 K": 26.6, "600 K": 42.6, "1000 K": 55.1}, "isochoric_heat_capacity_J_per_K_mol_atoms": {"50 K": 5.1, "100 K": 11.4, "200 K": 18.6, "298 K": 21.5, "600 K": 24.0, "1000 K": 24.6}, "isochoric_specific_heat_at_298_K_J_per_g_K": 0.524, "mean_on_site_force_constant_N_per_m": {"Zn": 108, "Si": 313, "S": 170}, "rms_displacement_along_one_axis_at_298_K_Å": {"Zn": 0.106, "Si": 0.089, "S": 0.097}, "rms_displacement_along_one_axis_at_0_K_Å": {"Zn": 0.048, "Si": 0.048, "S": 0.052}, "rms_displacement_by_axis_at_298_K_Å": {"Zn": {"c": 0.112, "perpendicular to c": 0.103}, "Si": {"c": 0.085, "perpendicular to c": 0.091}, "S": {"c": 0.102, "perpendicular to c": 0.095}}}, "structure": {"cell": {"a": 5.47, "c": 9.676}, "sites": [["Zn", "4d", 0, 0.5, 0.25], ["Si", "2a", 0, 0, 0], ["S", "8i", 0.2352, 0.2352, 0.1146]], "relaxed_in": "r²SCAN", "starting_structure": "a calculated one, made by putting other elements into a structure from the Materials Project or the Crystallography Open Database and relaxing it with the learned potential PET-OMat"}, "ground_state": {"method": "r²SCAN", "program": "dft", "energy_above_hull_meV_per_atom": 5, "magnetic_order": "none"}, "notes_on_the_results": {"notes": ["The zone's boundary is listed only where a wave doubles the cell. The softest mode there has 56% of its kinetic energy on Zn and 35% on S. Zn moves furthest."]}, "run_times": {"this_property": ["r²SCAN single point, 30 runs: from 6 s (7 atoms, 128 k-points) to 25 s (14 atoms, 64 k-points) on 4 vCPUs (AMD EPYC), summing to 9.0 min.", "r²SCAN single point, 37 runs (28 atoms, 32 k-points): 11 to 19 s each on 16 vCPUs, summing to 8.7 min.", "r²SCAN DFPT permittivity and Born charges with their ground state (7 atoms, 75 k-points, further k-points of its own for the field's response): 15 s on 4 vCPUs (Intel Xeon 6975P-C).", "phonopy, phonon spectrum and thermal properties from given force constants (7 atoms): 3 s on 4 vCPUs (Intel Xeon).", "phonopy, phonon density of states from given force constants (7 atoms): 2 s on 4 vCPUs (Intel Xeon).", "phonopy, phonon dispersion from given force constants (7 atoms): 3 s on 4 vCPUs (Intel Xeon).", "Together these used 2.9 vCPU-hours."]}}